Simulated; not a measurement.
{"formula": "SeO2", "space_group": "Pmc2_1", "property": "surface energy and band edges", "of": {"face": "(1 0 1)", "terminations": ["O, with 2 O at 0.40 Å, Se at 0.49 Å and O at 0.70 Å beneath it as cut", "Se, with O at 0.12 Å, Se at 0.28 Å, 2 O at 0.39 Å, O at 0.77 Å, Se at 1.19 Å and O at 1.29 Å beneath it as cut"]}, "method": {"name": "r²SCAN+rVV10 on a slab", "program": "dft"}, "notes": ["The cut breaks 5.8 Se–O (1.80 to 1.81 Å) bonds per nm², for the two new faces together.", "The slab's two sides differ, so its energy and stress are their means, and any pair of numbers is in the order of the terminations.", "The slab is bare and stoichiometric. A learned potential (PET-OMat) chose its cut and starting positions, from which r²SCAN+rVV10 relaxed it, with its middle held.", "The remaining notes are on the crystal's structure and ground state.", "A crystal with this formula and space group has been made, but this one began from another, predicted structure, and needn't have the same arrangement of atoms.", "The gap in r²SCAN+rVV10 is typically 20 to 30% too narrow, by our tests."], "caution": "Some of these results are doubtful; see the notes after them.", "values": {"mean_surface_energy_J_per_m2": null, "ionisation_energy_eV": null, "electron_affinity_eV": null}, "structure": {"cell": {"a": 5.081, "b": 4.496, "c": 14.603}, "sites": [["Se", "2a", 0, -0.0423, 0], ["Se", "2a", 0, 0.5254, 0.2521], ["Se", "2b", 0.5, 0.0875, 0.8103], ["Se", "2b", 0.5, 0.335, 0.0629], ["O", "2a", 0, 0.1737, 0.2781], ["O", "2a", 0, 0.3976, 0.52], ["O", "2b", 0.5, -0.0574, 0.9124], ["O", "2b", 0.5, 0.5252, 0.6658], ["O", "4c", 0.249, 0.0593, 0.0831], ["O", "4c", 0.2502, 0.6367, 0.3327]], "relaxed_in": "r²SCAN+rVV10", "starting_structure": "a calculated one from the Alexandria database", "slab": {"atoms": 72, "thickness_A": 14.4, "surface_cell": {"a": 4.5, "b": 15.46, "gamma": 90.0}}}, "ground_state": {"method": "r²SCAN+rVV10", "program": "dft", "energy_above_hull_meV_per_atom": 0, "magnetic_order": "none"}, "notes_on_the_results": {"notes": ["More than 3.5 Å below the face, neighbouring atoms move 0.5 Å against each other as the slab relaxes, so it may no longer be a piece of this crystal. So its figures are unreliable, and none is given as a value.", "The remaining notes are on the crystal's structure and ground state.", "The crystal's relaxation moved far from the starting structure."], "on_the_method": {"known_error": "None applies, since it gives no value."}}, "run_times": {"this_property": ["The learned potential PET-OMat, first guess at the structure, which DFT may not use (24 atoms): 15 s on 4 vCPUs (AMD EPYC).", "The learned potential PET-OMat, screening and relaxations of candidate slabs, 4 runs (at most 128 atoms): from 3.0 min (1 face) to 17 min (13 faces) on 16 vCPUs (AMD EPYC), summing to 28 min.", "r²SCAN+rVV10 single point, 22 runs: from 19 s (24 atoms, 112 k-points) to 12 min (120 atoms, 52 k-points, cell with vacuum) on 16 vCPUs, summing to 41 min.", "r²SCAN+rVV10 single point, 4 runs (24 atoms): from 41 s (48 k-points) to 48 s (60 k-points) on 4 vCPUs (Intel Xeon), summing to 3.0 min.", "r²SCAN+rVV10 relaxation in a fixed cell, 6 runs (8 k-points, cell with vacuum): from 44 s (72 atoms, 7 steps) to 4.5 min (120 atoms, 9 steps) on 16 vCPUs, summing to 16 min.", "r²SCAN+rVV10 single point with band energies, 2 runs (120 atoms, 8 k-points, cell with vacuum): 2.4 min (bands at 22 k-points) and 12 min (bands at 18 k-points) on 16 vCPUs.", "r²SCAN+rVV10 single point with band energies, 2 runs (24 atoms, bands at 1 k-point): 22 s (18 k-points) and 30 s (30 k-points) on 4 vCPUs (Intel Xeon).", "HSE06 single point with band energies (24 atoms, 18 k-points, bands at 6 k-points): 20 s on 16 vCPUs (AMD EPYC).", "HSE06 single point, 2 runs (72 atoms, 3 k-points, cell with vacuum): 69 to 81 s each on 16 vCPUs (AMD EPYC).", "Together these used 27 vCPU-hours.", "These runs were for 7 cuts of its faces together."]}}